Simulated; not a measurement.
{"formula": "TmAlCO", "space_group": "P6_3mc", "property": "effective masses", "method": {"name": "r²SCAN without spin–orbit coupling or phonons, as the bare bands' conductivity masses, averaged over each edge's carriers at 300 K", "program": "Our DFT code and BoltzTraP2 26.3.1", "known_error": "We have no test with 4f electrons in the core, and in our tests against HSE06 with spin–orbit coupling, r²SCAN's mean masses were 8% off for the electrons of 12 semiconductors and 13% off for the holes of nine, which were mostly too light."}, "notes": ["A carrier's mass is the harmonic mean over directions.", "The distance to the next band is the least at one k-point, among the states within 0.1 eV of the edge.", "Real 4f levels, which are left out, can lie within the gap, and then take the place of a band edge.", "The remaining notes are on the crystal's structure and ground state.", "Tm is calculated as trivalent, with its 4f electrons held in the core, so their moment and levels are left out. Its PAW file is pslibrary's, regenerated with an added f projector that was set by agreement with VASP.", "Tm's empty 4f level may really lie below the conduction band, and narrow the gap.", "The gap in r²SCAN is typically 20 to 30% too narrow, by our tests."], "structure": {"cell": {"a": 3.386, "c": 10.352}, "sites": [["Tm", "2b", "1/3", "2/3", 0], ["Al", "2a", 0, 0, 0.22], ["C", "2b", "1/3", "2/3", 0.6474], ["O", "2a", 0, 0, 0.3941]], "relaxed_in": "r²SCAN", "starting_structure": "a calculated one, made by putting other elements into a structure from the Materials Project or the Crystallography Open Database and relaxing it with the learned potential PET-OMat"}, "values": {"electron_mass_mₑ": 0.47, "electron_masses_by_direction_mₑ": {"in the ab plane": 0.35, "along c": 1.5}, "electron_density_of_states_mass_mₑ": 1.4, "effective_density_of_conduction_states_at_300_K_per_cm3": 4.2e+19, "conduction_bottom_at": "M", "distance_to_the_next_conduction_band_eV": 0.18, "hole_mass_mₑ": 0.93, "hole_masses_by_direction_mₑ": {"in the ab plane": 0.68, "along c": 3.5}, "hole_density_of_states_mass_mₑ": 1.8, "effective_density_of_valence_states_at_300_K_per_cm3": 6.2e+19, "valence_top_at": "Γ", "distance_to_the_next_valence_band_eV": 0.0}, "ground_state": {"method": "r²SCAN", "program": "our DFT code", "energy_above_hull_meV_per_atom": 15, "magnetic_order_without_4f_moments": "none"}, "notes_on_the_results": {"notes": ["Two bands meet at the valence top, to within 5 meV."]}, "run_times": {"this_property": ["Our DFT code, r²SCAN single point with band energies, 4 runs (8 atoms, 147 k-points): from 13 s (bands at 140 k-points) to 32 s (bands at 241 k-points) on 4 vCPUs (Intel Xeon), summing to 99 s.", "Our DFT code, r²SCAN single point with band energies, 2 runs (8 atoms, 147 k-points, bands at 320 k-points): 12 to 16 s each on 16 vCPUs (Intel Xeon).", "BoltzTraP2, band interpolation and Boltzmann transport (8 atoms, 6 bands, 540 irreducible k-points): 44 s on 4 vCPUs (AMD EPYC).", "Together these used 17 vCPU-minutes."]}}